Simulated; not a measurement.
{"formula": "BaSr(CN2)Cl2", "space_group": "Cm", "property": "band gap", "method": {"name": "HSE06, without phonons or spin–orbit coupling, but for the values that name the coupling", "program": "dft"}, "notes": ["Coordinates of k are in the reciprocal axes of the conventional cell."], "values": {"band_gap_eV": 5.25, "gap_type": "indirect", "valence_top_at": "zone-boundary point k = (1, 0, 0)", "conduction_bottom_at": "Γ", "least_direct_gap_eV": 5.56, "least_direct_gap_at": "zone-boundary point k = (1, 0, 0)", "band_gap_with_spin_orbit_eV": 5.25}, "structure": {"cell": {"a": 9.826, "b": 4.423, "c": 7.492, "beta": 97.55}, "sites": [["Ba", "2a", 0, 0, 0], ["Sr", "2a", 0.3603, 0, 0.5436], ["C", "2a", 0.6767, 0, 0.7575], ["N", "2a", 0.563, 0, 0.8094], ["N", "2a", 0.7905, 0, 0.7056], ["Cl", "2a", 0.0479, 0, 0.4316], ["Cl", "2a", 0.3123, 0, 0.1371]], "relaxed_in": "r²SCAN", "starting_structure": "a calculated one from the Open Quantum Materials Database"}, "ground_state": {"method": "r²SCAN", "program": "dft", "energy_above_hull_meV_per_atom": 8, "band_gap_eV": 4.53, "magnetic_order": "none"}, "notes_on_the_results": {"notes": ["Spin–orbit coupling doesn't change the gap in r²SCAN on this structure, and so is taken not to change HSE06's."], "on_the_method": {"known_error": "In our tests on ten ionic halides to which it gave 4 to 6 eV, HSE06 was 1.1 to 2.6 eV narrower than the measured band gap."}}, "run_times": {"this_property": ["HSE06 single point with band energies (7 atoms, 30 k-points, bands at 5 k-points): 11 s on 16 vCPUs (Intel Xeon).", "r²SCAN+SOC single point with band energies (7 atoms, 64 k-points, with a search for the band edges over many further k-points): 10 s on 16 vCPUs (AMD EPYC).", "Together these used 5.6 vCPU-minutes.", "Of these, the runs added for a study of the band edges with spin–orbit coupling (methods run: r²SCAN+SOC) used 2.7 vCPU-minutes.", "A calculation may also rest on runs that weren't added for it."]}}